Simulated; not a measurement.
{"formula": "NiCr2PaO8", "space_group": "I-4m2", "property": "refractive index and optical absorption", "method": {"name": "r²SCAN+U by independent particles, moved to HSE06's gap, without excitons, local fields, phonons or spin–orbit coupling", "program": "dft", "known_error": "We have no test on magnets, and in our tests on 54 other crystals with direct gaps over 1.2 eV, it missed the refractive index measured below the gap by 3% on average."}, "notes": ["HSE06 can hold up moments and open a false gap in a compound that is really a metal, as many with one d electron or a mixed valence are.", "The onsets share the error of HSE06's gap. In our tests on 44 magnetic insulators of 3d metals, HSE06 missed the measured gap, mostly an edge of absorption, by 0.7 eV on average, and was usually too wide.", "Coordinates of k are in the reciprocal axes of the conventional cell.", "The remaining notes are on the crystal's structure and ground state.", "Few compounds of Pa have been made, so a missing competing phase is likelier than usual.", "In our tests on oxides, the gap in r²SCAN with a U missed measured ones by 0.5 eV on average, and was about as often too wide as too narrow.", "r²SCAN+U can choose the wrong magnetic order, or give one to a crystal that really has none."], "caution": "Some of these results are doubtful; see the notes after them.", "values": {"refractive_index_at_long_wavelengths": 2.3, "electronic_permittivity": 5.3, "refractive_index_at_589_nm": 2.51, "refractive_index_at_589_nm_by_polarisation": {"across c": 2.42, "along c": 2.69}, "birefringence_at_long_wavelengths": 0.208, "birefringence_at_589_nm": 0.264, "abbe_number": null, "onset_of_direct_absorption_at_1_per_μm_eV": 2.31, "onset_above_band_gap_eV": 0.42, "onset_of_direct_absorption_at_10_per_μm_eV": 2.72, "direct_absorption_at_589_nm_per_μm": 0.097, "efficiency_of_an_ideal_solar_cell_0.5_μm_thick_by_direct_absorption_percent": 13.8}, "structure": {"cell": {"a": 6.833, "c": 6.403}, "sites": [["Ni", "2a", 0, 0, 0], ["Cr", "2b", 0, 0, 0.5], ["Cr", "2c", 0, 0.5, 0.25], ["Pa", "2d", 0, 0.5, 0.75], ["O", "8i", 0.1945, 0, 0.3249], ["O", "8i", 0.3095, 0, 0.9237]], "relaxed_in": "r²SCAN+U (U = 2.4 eV on Ni and 1 eV on Cr)", "starting_structure": "a calculated one from the Alexandria database"}, "ground_state": {"method": "r²SCAN+U", "program": "dft", "energy_above_hull_meV_per_atom": 220, "magnetic_order": "ferrimagnetic"}, "notes_on_the_results": {"notes": ["Every transition is moved up by 1.65 eV, which makes the least direct gap 1.89 eV, as in HSE06. That is also its band gap.", "The transition across r²SCAN+U's least direct gap, at the zone-boundary point k = (0.5, 0.5, 0.5), is forbidden or nearly so: its Kane energy 2|p|²/m is under 0.01 eV. No transition at that point up to 3.0 eV higher has a mean Kane energy of 1 eV.", "Direct absorption that is under 1 per μm, but can still matter in a thick piece, begins at the least direct gap of 1.89 eV.", "Some polarisation reaches 1 per μm at 2.30 eV, and at 2.40 eV all of them do, a spread of 0.10 eV. By axis, it is first reached at 2.30 eV across c and 2.40 eV along c.", "Up to 9 eV, the mean ε₂, smoothed by 0.1 eV, has peaks of 2.1 at 2.8 eV, 3.8 at 4.3 eV and 6.6 at 7.3 eV.", "Light of 589 nm lies above the direct gap, so the index there is the real part of a complex one, which we haven't tested and which can change fast with the wavelength. The mean index rises by 0.1148 from 656 to 486 nm, for an Abbe number of 13.2, which doesn't count, since the crystal absorbs at or near those wavelengths.", "Sunlight (AM1.5G) offers 17.3 mA/cm² above the band gap of 1.89 eV, of which a film 500 nm thick on a mirror, with no reflection at its front, absorbs 9.5. With only the radiative loss of a perfect absorber with that gap, a film's efficiency would be 13.8%. That is as uncertain as the absorption near the edge.", "The shift exceeds the gap that it corrects, so the strength of the absorption near the edge is uncertain. Where that absorption is strong, the index is uncertain too, even at long wavelengths. In a magnet one shift for all transitions is crude, and those within an ion's own shell, which colour many such crystals, are missing. If p, d or f levels of Pa form a band edge, spin–orbit coupling mixes them, which can brighten a weak or forbidden transition, though not one that parity forbids, and can shrink the spread between polarisations. r²SCAN+U misplaces the f levels of Pa, so the transitions from or to them are unreliable."]}, "run_times": {"this_property": ["HSE06 single point with band energies (12 atoms, 45 k-points, bands at 4 k-points, spin-polarised): 1.9 min on 16 vCPUs (Intel Xeon).", "r²SCAN+U single point with independent-particle optics, 2 runs (12 atoms, 256 k-points, spin-polarised): 2.4 min (1 k-point for the optics, 42 empty bands) and 16 min (61 empty bands, k·p interpolation between the k-points) on 4 vCPUs (Intel Xeon).", "Together these used 1.8 vCPU-hours."]}}